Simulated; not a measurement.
{"material": "amorphous B₀.₆Mg₀.₄O₁.₃ on 4H-SiC", "family": "amorphous insulators on GaN and silicon carbide", "design": {"channel": "4H-SiC", "host": "B", "guest": "Mg", "share": 0.4, "nitrogen": 0}, "what": "one cell of amorphous B₀.₆Mg₀.₄O₁.₃", "formula": "Mg23B34O74", "method": "Quenched from the melt with the learned potential PET-MAD, which also gave the vibrations, and relaxed with its cell in r²SCAN (our DFT code). The gap with vibrations is from one snapshot, so its difference from the gap at rest is noisy. A gap is at Γ. It passes over one filled level for every 20 anions, and up to as many empty ones that are spread over fewer than ten atoms. The optical permittivity is from r²SCAN in VASP.", "check_against_measurements": {"summary": "Barriers for holes were compared with 18 photoemission values from three groups, mostly of simple oxides on GaN. A change of insulator within one group's values was 0.63 eV off, against 1.03 eV for predicting no change, but among the metal oxides alone it was hardly better than predicting no change. Barriers for electrons failed the same check (1.6 eV off, no better than no change), and oxynitrides, the interface's own dipole and the other properties are unchecked.", "properties": {"barrier for holes": {"bar": "missed, with an error in a change of 0.63 eV, where 0.5 was allowed and predicting no change gives 1.03", "least_change_taken_as_resolved": "0.65 eV"}}, "failed": {"barrier for electrons": "an error in a change of 1.63 eV, against a bar of 0.50 and 1.60 for predicting no change"}}, "known_limit": "Against 12 measured cases on GaN and SiC, ten of this method's conduction edges were within about 0.8 eV, as often high as low. MgO's was about 3 eV too low, and that of an oxide of Al and Ti 1.5 eV too high. So a change in the barrier for electrons between insulators was no better than predicting none.", "caveats": ["By our own rule, a cell is partly crystallised if its cations' strongest Bragg peak is over half a perfect crystal's. Glassy ones have 0.15 to 0.4 of it, and some lie between.", "The hybrid's gaps of these glasses can miss those of real films by about 2 eV either way. Silica's is 9.9 eV against a measured 8.9 (Afanas'ev and Stesmans, 2000), and MgO's barriers on GaN are 2.3 eV for holes and 0.1 for electrons, against a measured 1.2 and 2.8 (Supardan and colleagues, 2019)."], "quench_ps": 15.0, "partly_crystallised": false, "density_g_cm3": 2.025, "optical_permittivity_zz": 2.142, "gap_ev": {"r2scan": 5.043, "hse06": 6.153, "dielectric_dependent_pbe0": 9.067, "dielectric_dependent_pbe0_with_vibrations": 8.595}, "cations": {"B": {"anions_around": 3.029, "median_bond_angstrom": 1.379}, "Mg": {"anions_around": 4.957, "median_bond_angstrom": 2.032}}, "largest_force_left_ev_angstrom": 0.053, "structure_from_learned_potential": {"lattice_angstrom": [[12.01, 0.0, 0.0], [0.0, 12.01, 0.0], [0.0, 0.0, 12.01]], "sites_fractional": [["O", 0.5972, 0.5052, 0.2532], ["Mg", 0.5053, 0.2677, 0.0529], ["O", 0.6884, 0.0967, 0.4781], ["O", 0.6463, 0.7597, 0.1427], ["Mg", 0.697, 0.6224, 0.2101], ["O", 0.1941, 0.0867, 0.8971], ["B", 0.2143, 0.3062, 0.0211], ["O", 0.0992, 0.7213, 0.0043], ["B", 0.9715, 0.5495, 0.2302], ["O", 0.8999, 0.2073, 0.9876], ["O", 0.127, 0.8963, 0.4128], ["Mg", 0.1441, 0.0147, 0.0444], ["O", 0.4364, 0.1317, 0.122], ["O", 0.2409, 0.1032, 0.1443], ["B", 0.5986, 0.0763, 0.4066], ["Mg", 0.8699, 0.1599, 0.2855], ["O", 0.0958, 0.2102, 0.7728], ["O", 0.8559, 0.5472, 0.1884], ["O", 0.7295, 0.5589, 0.0446], ["B", 0.4251, 0.8544, 0.7684], ["O", 0.7331, 0.9979, 0.0128], ["B", 0.2483, 0.081, 0.2675], ["O", 0.7948, 0.4269, 0.4196], ["Mg", 0.2674, 0.9514, 0.8378], ["O", 0.108, 0.7052, 0.4255], ["O", 0.9018, 0.4607, 0.012], ["Mg", 0.0666, 0.7855, 0.2905], ["Mg", 0.9568, 0.4207, 0.4358], ["B", 0.999, 0.995, 0.7219], ["O", 0.3175, 0.8454, 0.7167], ["O", 0.7057, 0.6755, 0.3782], ["B", 0.1338, 0.1082, 0.8056], ["O", 0.9638, 0.7221, 0.6107], ["B", 0.5651, 0.4253, 0.1792], ["B", 0.6866, 0.1514, 0.5825], ["Mg", 0.7028, 0.7248, 0.9891], ["O", 0.7741, 0.1031, 0.6441], ["O", 0.9703, 0.5338, 0.57], ["B", 0.7147, 0.9836, 0.1197], ["B", 0.6138, 0.2627, 0.306], ["O", 0.605, 0.6444, 0.8801], ["Mg", 0.8599, 0.0562, 0.931], ["B", 0.7307, 0.5319, 0.6305], ["B", 0.279, 0.498, 0.634], ["O", 0.9825, 0.1148, 0.5306], ["Mg", 0.1217, 0.6154, 0.5598], ["O", 0.7936, 0.626, 0.602], ["O", 0.4361, 0.9485, 0.8299], ["O", 0.6185, 0.3402, 0.4018], ["B", 0.5746, 0.747, 0.844], ["O", 0.6244, 0.2322, 0.6195], ["O", 0.7793, 0.8483, 0.4747], ["O", 0.3415, 0.501, 0.8608], ["O", 0.8691, 0.7472, 0.9671], ["B", 0.2949, 0.8255, 0.6022], ["O", 0.3165, 0.2553, 0.0379], ["B", 0.7333, 0.344, 0.381], ["Mg", 0.4847, 0.0316, 0.2389], ["B", 0.1571, 0.8165, 0.0419], ["Mg", 0.0696, 0.0455, 0.4106], ["B", 0.6572, 0.2127, 0.8964], ["B", 0.5757, 0.8396, 0.183], ["B", 0.9827, 0.2234, 0.4974], ["O", 0.5422, 0.9829, 0.4009], ["O", 0.7711, 0.4571, 0.7057], ["Mg", 0.9604, 0.7634, 0.1031], ["B", 0.7423, 0.7618, 0.4295], ["O", 0.0216, 0.6465, 0.2047], ["O", 0.1689, 0.1382, 0.3215], ["O", 0.5177, 0.4273, 0.8058], ["O", 0.5666, 0.3104, 0.2086], ["Mg", 0.8521, 0.3336, 0.904], ["B", 0.9149, 0.737, 0.8653], ["O", 0.0136, 0.3816, 0.8322], ["O", 0.1618, 0.5624, 0.9145], ["O", 0.2397, 0.5094, 0.5342], ["Mg", 0.9214, 0.3847, 0.6838], ["B", 0.9353, 0.8111, 0.6748], ["B", 0.9573, 0.1528, 0.0685], ["Mg", 0.8499, 0.0035, 0.5188], ["O", 0.5664, 0.1649, 0.9415], ["O", 0.4897, 0.7622, 0.766], ["O", 0.9747, 0.248, 0.3827], ["O", 0.1841, 0.7924, 0.5828], ["Mg", 0.4125, 0.8877, 0.3834], ["O", 0.3758, 0.4489, 0.6714], ["O", 0.219, 0.8777, 0.9734], ["B", 0.8304, 0.5186, 0.0771], ["O", 0.6885, 0.3204, 0.9101], ["B", 0.0951, 0.3034, 0.8363], ["O", 0.1178, 0.8543, 0.1405], ["O", 0.9104, 0.8448, 0.2367], ["Mg", 0.0749, 0.2914, 0.2503], ["O", 0.1138, 0.017, 0.7326], ["O", 0.6081, 0.9532, 0.1556], ["O", 0.6307, 0.5136, 0.5815], ["Mg", 0.5893, 0.9959, 0.9059], ["O", 0.6276, 0.8364, 0.8909], ["B", 0.9059, 0.623, 0.595], ["O", 0.1468, 0.3461, 0.1007], ["O", 0.2088, 0.5485, 0.7218], ["B", 0.09, 0.6524, 0.9155], ["O", 0.7458, 0.2618, 0.3005], ["O", 0.85, 0.2557, 0.7532], ["B", 0.4153, 0.4592, 0.7791], ["Mg", 0.607, 0.4878, 0.9361], ["O", 0.7216, 0.131, 0.8338], ["O", 0.3679, 0.8377, 0.5232], ["O", 0.7917, 0.0069, 0.2047], ["O", 0.9664, 0.9151, 0.6379], ["O", 0.3297, 0.0136, 0.302], ["O", 0.0043, 0.6628, 0.8443], ["O", 0.1818, 0.3261, 0.9112], ["O", 0.8828, 0.7995, 0.7759], ["B", 0.7919, 0.164, 0.7438], ["B", 0.8735, 0.9461, 0.2642], ["O", 0.9904, 0.3159, 0.5604], ["B", 0.1409, 0.8023, 0.473], ["B", 0.2399, 0.5364, 0.8299], ["O", 0.0121, 0.4593, 0.2845], ["B", 0.3324, 0.1592, 0.1017], ["O", 0.5712, 0.1541, 0.3243], ["O", 0.5296, 0.4346, 0.0717], ["O", 0.926, 0.0333, 0.792], ["Mg", 0.6156, 0.3786, 0.6822], ["O", 0.9126, 0.0097, 0.3519], ["O", 0.9878, 0.0441, 0.0424], ["Mg", 0.6404, 0.5123, 0.4197], ["O", 0.9747, 0.196, 0.1706], ["Mg", 0.0597, 0.4377, 0.9892], ["O", 0.4818, 0.8354, 0.2415]]}, "structure_after_r2scan": {"lattice_angstrom": [[12.412, 0.462, -0.133], [0.462, 11.875, -0.536], [-0.133, -0.536, 11.783]], "sites_fractional": [["O", 0.5909, 0.5117, 0.2543], ["Mg", 0.5089, 0.2581, 0.0429], ["O", 0.7128, 0.1017, 0.4677], ["O", 0.6457, 0.7571, 0.137], ["Mg", 0.6836, 0.6208, 0.2094], ["O", 0.187, 0.0978, 0.911], ["B", 0.2151, 0.3013, 0.0148], ["O", 0.0891, 0.7412, 0.0308], ["B", 0.9648, 0.5087, 0.2069], ["O", 0.8482, 0.1612, 0.0398], ["O", 0.1438, 0.9276, 0.4253], ["Mg", 0.1339, 0.0358, 0.0639], ["O", 0.4422, 0.1338, 0.1235], ["O", 0.2544, 0.1153, 0.152], ["B", 0.6149, 0.0886, 0.4073], ["Mg", 0.8743, 0.1509, 0.2702], ["O", 0.1011, 0.2206, 0.7768], ["O", 0.8504, 0.549, 0.1891], ["O", 0.7165, 0.5409, 0.0467], ["B", 0.4136, 0.8355, 0.78], ["O", 0.7253, 0.9599, 0.0077], ["B", 0.2607, 0.0992, 0.2754], ["O", 0.7912, 0.4395, 0.4062], ["Mg", 0.2625, 0.9481, 0.8607], ["O", 0.0955, 0.7402, 0.4066], ["O", 0.8785, 0.4152, 0.0259], ["Mg", 0.0595, 0.8502, 0.2948], ["Mg", 0.9446, 0.416, 0.4345], ["B", 0.988, 0.0137, 0.7269], ["O", 0.3136, 0.846, 0.7194], ["O", 0.7004, 0.6839, 0.3779], ["B", 0.1284, 0.118, 0.817], ["O", 0.9707, 0.7278, 0.6246], ["B", 0.5563, 0.4269, 0.1794], ["B", 0.7061, 0.1599, 0.5802], ["Mg", 0.6997, 0.7056, 0.9783], ["O", 0.7867, 0.1077, 0.6443], ["O", 0.9835, 0.5538, 0.5249], ["B", 0.7119, 0.9669, 0.1182], ["B", 0.6211, 0.267, 0.3013], ["O", 0.5913, 0.6231, 0.8819], ["Mg", 0.8405, 0.0139, 0.9242], ["B", 0.7446, 0.5473, 0.6327], ["B", 0.2866, 0.517, 0.6135], ["O", 0.9765, 0.1162, 0.538], ["Mg", 0.1225, 0.6329, 0.5266], ["O", 0.8114, 0.631, 0.6063], ["O", 0.4235, 0.9211, 0.8628], ["O", 0.6265, 0.3521, 0.4], ["B", 0.5654, 0.7211, 0.8354], ["O", 0.6389, 0.2449, 0.6112], ["O", 0.7951, 0.8518, 0.4659], ["O", 0.3571, 0.5171, 0.8419], ["O", 0.8608, 0.7181, 0.9601], ["B", 0.3, 0.8327, 0.5991], ["O", 0.3181, 0.2569, 0.0414], ["B", 0.7352, 0.3525, 0.3724], ["Mg", 0.4889, 0.0432, 0.2473], ["B", 0.1471, 0.8385, 0.0617], ["Mg", 0.0764, 0.0752, 0.4104], ["B", 0.6416, 0.1804, 0.8931], ["B", 0.579, 0.8441, 0.1854], ["B", 0.9628, 0.2241, 0.506], ["O", 0.5514, 0.0062, 0.4154], ["O", 0.7769, 0.4715, 0.7079], ["Mg", 0.95, 0.7028, 0.1009], ["B", 0.7473, 0.768, 0.4258], ["O", 0.0265, 0.5566, 0.1325], ["O", 0.1756, 0.1566, 0.3288], ["O", 0.5212, 0.421, 0.7832], ["O", 0.5703, 0.3111, 0.2039], ["Mg", 0.8076, 0.2874, 0.9524], ["B", 0.9218, 0.7361, 0.872], ["O", 0.0284, 0.4042, 0.8393], ["O", 0.2042, 0.6253, 0.907], ["O", 0.2452, 0.5245, 0.5112], ["Mg", 0.9077, 0.3714, 0.7244], ["B", 0.9394, 0.8222, 0.6915], ["B", 0.9448, 0.1094, 0.0678], ["Mg", 0.8594, 0.0028, 0.5125], ["O", 0.5546, 0.129, 0.9228], ["O", 0.4764, 0.7378, 0.7619], ["O", 0.9718, 0.2335, 0.3864], ["O", 0.1978, 0.7958, 0.5676], ["Mg", 0.4254, 0.914, 0.3987], ["O", 0.3852, 0.4636, 0.6439], ["O", 0.2006, 0.8825, 0.9812], ["B", 0.8139, 0.4975, 0.0813], ["O", 0.6506, 0.2913, 0.937], ["B", 0.1108, 0.3239, 0.8376], ["O", 0.1315, 0.8947, 0.1649], ["O", 0.9138, 0.8221, 0.2175], ["Mg", 0.0808, 0.2718, 0.2408], ["O", 0.0958, 0.0227, 0.7477], ["O", 0.6096, 0.9549, 0.1597], ["O", 0.6445, 0.5404, 0.5836], ["Mg", 0.5727, 0.9632, 0.9163], ["O", 0.6273, 0.8088, 0.8691], ["B", 0.9186, 0.6306, 0.585], ["O", 0.1313, 0.3164, 0.0871], ["O", 0.2225, 0.5724, 0.7068], ["B", 0.1074, 0.6804, 0.9246], ["O", 0.75, 0.2607, 0.291], ["O", 0.8342, 0.2597, 0.7903], ["B", 0.4234, 0.4659, 0.7552], ["Mg", 0.5813, 0.4732, 0.9372], ["O", 0.7261, 0.1129, 0.8368], ["O", 0.3729, 0.8546, 0.528], ["O", 0.7924, 0.9928, 0.2014], ["O", 0.9571, 0.9236, 0.6491], ["O", 0.3444, 0.0381, 0.3157], ["O", 0.021, 0.675, 0.8518], ["O", 0.1999, 0.3422, 0.9084], ["O", 0.8964, 0.8217, 0.7992], ["B", 0.8118, 0.1486, 0.7612], ["B", 0.8775, 0.9294, 0.25], ["O", 0.9488, 0.3229, 0.5701], ["B", 0.1473, 0.8251, 0.4659], ["B", 0.2605, 0.5706, 0.816], ["O", 0.9972, 0.4294, 0.2761], ["B", 0.3394, 0.1653, 0.106], ["O", 0.5853, 0.1607, 0.3222], ["O", 0.511, 0.434, 0.0746], ["O", 0.9117, 0.0716, 0.7927], ["Mg", 0.6297, 0.3993, 0.6662], ["O", 0.9319, 0.9928, 0.3348], ["O", 0.9832, 0.0122, 0.0068], ["Mg", 0.6387, 0.5291, 0.42], ["O", 0.0025, 0.1466, 0.1639], ["Mg", 0.0359, 0.4322, 0.0099], ["O", 0.4932, 0.8493, 0.2503]]}, "run_times": ["r²SCAN and HSE06 on the channel's crystal in our DFT code (8 atoms): 8 s on 16 vCPUs (Intel Xeon).", "melt, quench and vibrations of the glass with PET-MAD, 6 runs (131 atoms): 1,390 to 1,945 s each on 4 vCPUs (Intel Xeon).", "r²SCAN relaxation of the glass in our DFT code, 6 runs (131 atoms): 235 to 825 s each on 16 vCPUs (AMD EPYC).", "levels of the glass in our DFT code, once with HSE06 and twice with dielectric-dependent PBE0, 6 runs (131 atoms): 247 to 643 s each on 16 vCPUs (AMD EPYC, Intel Xeon).", "melt and quench of the insulator on the channel with PET-MAD, 10 runs (302 atoms): 1,370 to 2,985 s each on 16 vCPUs (AMD EPYC, Intel Xeon).", "r²SCAN relaxation of the stack in our DFT code, 10 runs (398 atoms): 210 to 527 s each on 16 vCPUs (AMD EPYC, Intel Xeon)."]}